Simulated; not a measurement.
{"material": "ZrO2 with Y on 6.25% of the cation sites, Sc on 6.25% of the cation sites and compensating vacancies on 3.12% of the O sites, stress-free", "series": ["ZrO2 with 2 X on cation sites, 2 Sc on cation sites and 2 anion vacancies, in a cell of 32 formula units, stress-free: the element X changes", "ZrO2 with 2 Y on cation sites, 2 X on cation sites and 2 anion vacancies, in a cell of 32 formula units, stress-free: the element X changes", "Fluorite oxides with 2 Y on cation sites, 2 Sc on cation sites and 2 anion vacancies, in a cell of 32 formula units, stress-free: the host changes", "ZrO2 with n Y on cation sites, n Sc on cation sites and n anion vacancies, in a cell of 32 formula units, stress-free: the number n changes"], "method": "Plane-wave PAW DFT in our DFT code, with static nuclei, in a neutral periodic cell of 32 formula units, Zr28Y2Sc2O62. Structures were searched with the learned potential PET-MAD, which also proposed the steps, and relaxed on r²SCAN+rVV10's forces at the k-point (¼, ¼, ¼). Values in r²SCAN, PBEsol and LDA are each relaxed again in that functional, on its own lattice, and HSE06's are single points on the r²SCAN+rVV10 structures. Energies, gaps and charges are taken on four k-points that include Γ, after a search for lower electronic states, which also tries spin in the main method, and in the others if the gap is narrow. A gap is between the last filled and the first empty level there, a defect's included. The smooth cutoff is centred at 570 eV, or 510 eV in HSE06. The cell's edges are free and its angles held, but for the monoclinic phase's own. The polar phase's long axis is a, its polar and spacer layers alternate along b, and its polar axis is c. Space groups are those of the pure oxides. Each phase was tested for a plateau by relaxing its atoms further, towards 0.001 eV/Å, and then its cell if they moved, and any fall of over 0.5 meV per formula unit was kept. The cations are in one fixed quasi-random arrangement. Coordinations are Hoppe's effective ones, with their weighted bond lengths. PET-MAD tried each compensating vacancy or guest anion on each site in turn, separately in each stress-free phase. With several such vacancies that reaches only a few of their arrangements, so a phase's lowest one may lie several to tens of meV per formula unit under the one that is given. The search for the tetragonal phase leans against forms in which Hf and Zr lose their eighth bond, and of two searches for a sevenfold phase, one that keeps it whole is preferred to one that half collapses. Two cells' levels are lined up by the mean electrostatic potential at their O atoms. There is no vibrational, surface or interface energy.", "known_errors": ["The checks against measurements give mean differences, for r²SCAN+rVV10 unless another method is named. Our marks were set beforehand. A value's is in brackets, and changes between compositions or stresses have to be within 50% of their size, with 80% going the right way.", "The polar phase's lattice constants, against measured ones of HfO2 with Ce, Y or Zr and of ZrO2: 0.6% off on 16 values (mark 1%). This met our marks.", "The HSE06 gap, against a film of Hf0.5Zr0.5O2: 6% too high on 1 value (mark 10%). This met our marks.", "The tetragonal phase's energy over the monoclinic's at 0 K, against the heats of that change in hot HfO2 and ZrO2: 28% too high on 2 values (mark 30%); the change is 98% off. This missed our marks.", "Whether the dopants with which one lab found a high remanent polarisation (Y, La, Sr, Ba, Nd, Sm and Er) favour polar over monoclinic HfO2, at 6.25%, more than those with a low one (Al, Ga, In, Mg, Co and Ni): 42 of 42 pairs go the right way. This met our marks. The order within either group wasn't tested.", "Which way HfO2's phases move with more Y, Sr, Ba, Mg or Ce, against experiment: 5 of 6 go the right way. This met our marks. The wrong one is Mg's.", "Other dopants weren't checked, nor the effects of vacancies or strain.", "VASP's r²SCAN+rVV10 differs by 6% on 23 energies (of 36 meV per formula unit on average).", "In undoped crystals, on 33 energies (of 47 meV per formula unit on average), the differences from the RPA are 6% for r²SCAN+rVV10, 33% for r²SCAN, 13% for PBEsol, 35% for LDA and 50% for HSE06.", "A doped cell's stress-free phases are searched twice, the second time harder. So a lower form may remain.", "Another quasi-random arrangement of the dopants changed 84 energies between phases by 24% on average, and 28 meV per formula unit at most."], "doubts": ["Some of these results are doubtful; see the notes after them."], "energy_over_the_polar_phase_meV_per_formula_unit": {"monoclinic (P2₁/c)": {"r²SCAN+rVV10": -25.8, "r²SCAN": -41.3, "PBEsol": -42.7, "LDA": -28.5, "HSE06": -55.3, "methods_agree_on_the_sign": "yes"}, "antipolar orthorhombic (Pbca)": {"r²SCAN+rVV10": -6.9, "r²SCAN": -3.8, "PBEsol": -4.2, "LDA": -5.3, "HSE06": -1.7, "methods_agree_on_the_sign": "too close to tell"}, "tetragonal (P4₂/nmc)": {"r²SCAN+rVV10": -23.3, "r²SCAN": -15.0, "PBEsol": -22.2, "LDA": -42.4, "HSE06": -15.1, "methods_agree_on_the_sign": "yes"}}, "lowest_of_these": {"r²SCAN+rVV10": "monoclinic", "r²SCAN": "monoclinic", "PBEsol": "monoclinic", "LDA": "tetragonal", "HSE06": "monoclinic"}, "r²SCAN+rVV10_over_the_polar_phase_in_two_other_quasi_random_arrangements_searched_once_meV_per_formula_unit": [{"monoclinic": -27.9, "antipolar": -14.9, "tetragonal": -32.3}, {"monoclinic": -27.8, "antipolar": -1.9, "tetragonal": -19.8}], "changes": {"from": "ZrO2, stress-free", "the monoclinic (P2₁/c) phase's energy over the polar phase's, in meV per formula unit": {"r²SCAN+rVV10": 8.4, "r²SCAN": 9.1, "PBEsol": 10.0, "LDA": 11.0, "HSE06": 7.4, "methods_agree_on_the_sign": "yes"}, "the antipolar orthorhombic (Pbca) phase's energy over the polar phase's, in meV per formula unit": {"r²SCAN+rVV10": 6.9, "r²SCAN": 6.2, "PBEsol": 7.0, "LDA": 7.9, "HSE06": 5.7, "methods_agree_on_the_sign": "yes"}, "the tetragonal (P4₂/nmc) phase's energy over the polar phase's, in meV per formula unit": {"r²SCAN+rVV10": -50.1, "r²SCAN": -45.4, "PBEsol": -48.2, "LDA": -52.5, "HSE06": -46.8, "methods_agree_on_the_sign": "yes"}, "the polar phase's gap, in eV": {"r²SCAN+rVV10": -0.41, "r²SCAN": -0.36, "PBEsol": -0.31, "LDA": -0.34, "HSE06": -0.42, "methods_agree_on_the_sign": "yes"}, "the polar phase's last filled and first empty levels, in eV": {"HSE06": [0.05, -0.37]}}, "phases": {"polar orthorhombic (Pca2₁)": {"search": "PET-MAD relaxed 187 starts, of which 177 kept this phase, and r²SCAN+rVV10 refined 18.", "r²SCAN+rVV10": {"a_b_c_A": [5.263, 5.075, 5.121], "volume_per_cation_site_A3": 34.2, "by_element": {"Y": {"coordination": 6.6, "bond_A": 2.28, "bader_charge_e": 2.24}, "Zr": {"coordination": 6.5, "bond_A": 2.14, "bader_charge_e": 2.68}, "Sc": {"coordination": 6.1, "bond_A": 2.124, "bader_charge_e": 2.12}, "O": {"coordination": 3.4, "bond_A": 2.145, "bader_charge_e": -1.35}}, "mean_anion_shifts_from_fluorite_A": {"tetragonal_along_a": 0.317, "polar_along_c": 0.239, "antipolar_along_c": 0.233}, "rms_shift_from_the_pure_phase_A": 0.16}, "r²SCAN": {"a_b_c_A": [5.279, 5.086, 5.135]}, "PBEsol": {"a_b_c_A": [5.248, 5.064, 5.108]}, "LDA": {"a_b_c_A": [5.198, 5.031, 5.07]}, "gap_eV": {"r²SCAN+rVV10": 3.99, "r²SCAN": 4.04, "PBEsol": 3.56, "LDA": 3.56, "HSE06": 5.1}, "lowest_sites_found": [{"what": "anion vacancy", "bonded_sites": ["Y", "Zr", "Zr"], "nearest_dopant_A": 2.0, "nearest_vacancy_A": 5.8}, {"what": "anion vacancy", "bonded_sites": ["Sc", "Zr", "Zr"], "nearest_dopant_A": 2.1, "nearest_vacancy_A": 5.8}]}, "monoclinic (P2₁/c)": {"search": "PET-MAD relaxed 171 starts, of which 171 kept this phase, and r²SCAN+rVV10 refined 18.", "r²SCAN+rVV10": {"a_b_c_A": [5.319, 5.171, 5.209], "angles_deg": [90.0, 90.0, 99.0], "volume_per_cation_site_A3": 35.37, "by_element": {"Y": {"coordination": 6.7, "bond_A": 2.273, "bader_charge_e": 2.25}, "Zr": {"coordination": 6.6, "bond_A": 2.137, "bader_charge_e": 2.68}, "Sc": {"coordination": 5.8, "bond_A": 2.11, "bader_charge_e": 2.1}, "O": {"coordination": 3.4, "bond_A": 2.142, "bader_charge_e": -1.35}}}, "r²SCAN": {"a_b_c_A": [5.338, 5.187, 5.218], "angles_deg": [90.0, 90.0, 99.2]}, "PBEsol": {"a_b_c_A": [5.31, 5.165, 5.199], "angles_deg": [90.0, 90.0, 99.5]}, "LDA": {"a_b_c_A": [5.265, 5.125, 5.16], "angles_deg": [90.0, 90.0, 99.4]}, "gap_eV": {"r²SCAN+rVV10": 4.11, "r²SCAN": 4.14, "PBEsol": 3.66, "LDA": 3.63, "HSE06": 5.23}, "last_filled_and_first_empty_levels'_shifts_from_the_polar_phase_eV": {"HSE06": [-0.07, 0.06]}, "lowest_sites_found": [{"what": "anion vacancy", "bonded_sites": ["Sc", "Zr", "Zr"], "nearest_dopant_A": 2.1, "nearest_vacancy_A": 8.6}, {"what": "anion vacancy", "bonded_sites": ["Sc", "Zr", "Zr"], "nearest_dopant_A": 2.1, "nearest_vacancy_A": 8.6}]}, "antipolar orthorhombic (Pbca)": {"search": "PET-MAD relaxed 171 starts, of which 171 kept this phase, and r²SCAN+rVV10 refined 18.", "r²SCAN+rVV10": {"a_b_c_A": [5.242, 5.072, 5.111], "volume_per_cation_site_A3": 33.97, "by_element": {"Y": {"coordination": 6.7, "bond_A": 2.282, "bader_charge_e": 2.25}, "Zr": {"coordination": 6.6, "bond_A": 2.142, "bader_charge_e": 2.68}, "Sc": {"coordination": 6.3, "bond_A": 2.142, "bader_charge_e": 2.12}, "O": {"coordination": 3.4, "bond_A": 2.147, "bader_charge_e": -1.35}}}, "r²SCAN": {"a_b_c_A": [5.253, 5.084, 5.125]}, "PBEsol": {"a_b_c_A": [5.229, 5.061, 5.099]}, "LDA": {"a_b_c_A": [5.187, 5.026, 5.058]}, "gap_eV": {"r²SCAN+rVV10": 4.03, "r²SCAN": 4.06, "PBEsol": 3.57, "LDA": 3.56, "HSE06": 5.14}, "last_filled_and_first_empty_levels'_shifts_from_the_polar_phase_eV": {"HSE06": [-0.1, -0.06]}, "lowest_sites_found": [{"what": "anion vacancy", "bonded_sites": ["Sc", "Zr", "Zr"], "nearest_dopant_A": 2.2, "nearest_vacancy_A": 3.0}, {"what": "anion vacancy", "bonded_sites": ["Sc", "Zr", "Zr"], "nearest_dopant_A": 2.0, "nearest_vacancy_A": 3.0}]}, "tetragonal (P4₂/nmc)": {"search": "PET-MAD relaxed 171 starts, of which 171 kept this phase, and r²SCAN+rVV10 refined 18.", "r²SCAN+rVV10": {"a_b_c_A": [5.14, 5.111, 5.102], "volume_per_cation_site_A3": 33.51, "by_element": {"Y": {"coordination": 7.9, "bond_A": 2.32, "bader_charge_e": 2.26}, "Zr": {"coordination": 6.9, "bond_A": 2.158, "bader_charge_e": 2.69}, "Sc": {"coordination": 6.3, "bond_A": 2.161, "bader_charge_e": 2.13}, "O": {"coordination": 3.6, "bond_A": 2.168, "bader_charge_e": -1.36}}, "rms_shift_from_the_pure_phase_A": 0.22, "share_of_Hf_and_Zr_with_eight_bonds_of_those_that_vacancies_allow": 0.9}, "r²SCAN": {"a_b_c_A": [5.16, 5.123, 5.115]}, "PBEsol": {"a_b_c_A": [5.123, 5.099, 5.09]}, "LDA": {"a_b_c_A": [5.074, 5.054, 5.047]}, "gap_eV": {"r²SCAN+rVV10": 4.44, "r²SCAN": 4.44, "PBEsol": 3.9, "LDA": 3.88, "HSE06": 5.59}, "last_filled_and_first_empty_levels'_shifts_from_the_polar_phase_eV": {"HSE06": [-0.15, 0.33]}, "lowest_sites_found": [{"what": "anion vacancy", "bonded_sites": ["Zr", "Zr", "Zr", "Zr"], "nearest_dopant_A": 4.0, "nearest_vacancy_A": 5.7}, {"what": "anion vacancy", "bonded_sites": ["Sc", "Zr", "Zr", "Zr"], "nearest_dopant_A": 2.1, "nearest_vacancy_A": 5.7}]}, "non-polar orthorhombic (Pbcn)": {"search": "PET-MAD relaxed 387 starts, of which 0 kept this phase, and r²SCAN+rVV10 refined 2.", "not_found": "In r²SCAN+rVV10 it relaxed to a structure nearer to the tetragonal phase. It ended 0.15 Å rms from the pure tetragonal phase, with 0 atoms over 0.7 Å from its sites, and 11% of the way to the polar phase. That end lies at -16.9 meV per formula unit from the polar phase."}}, "r²SCAN+rVV10_structure_of_the_polar_phase": {"cell_A": [[10.525, 0.0, 0.0], [0.0, 10.15, 0.0], [0.0, 0.0, 10.243]], "fractional_positions": {"Y": "0.0100 0.0020 0.0086; 0.5095 0.5192 0.5188", "Zr": "0.0113 0.0026 0.5001; 0.9865 0.2446 0.2488; 0.9794 0.2428 0.7498; 0.0202 0.5097 0.9963; 0.0175 0.5069 0.4961; 0.9853 0.7377 0.2453; 0.9855 0.7413 0.7462; 0.2378 0.0074 0.2548; 0.2257 0.0223 0.7679; 0.2633 0.2505 0.0099; 0.2425 0.2412 0.5092; 0.2403 0.5167 0.7451; 0.2698 0.7382 0.9972; 0.2594 0.7349 0.4812; 0.5145 0.0034 0.9958; 0.5143 0.0101 0.5006; 0.4922 0.2354 0.2349; 0.4847 0.2413 0.7535; 0.5175 0.5085 0.9977; 0.4871 0.7401 0.2476; 0.7360 0.0073 0.2485; 0.7321 0.0085 0.7469; 0.7677 0.2436 0.0012; 0.7640 0.2413 0.4953; 0.7308 0.5079 0.2514; 0.7398 0.5062 0.7519; 0.7696 0.7374 0.9964; 0.7652 0.7404 0.4975", "Sc": "0.2342 0.5079 0.2428; 0.5064 0.7426 0.7623", "O": "0.1410 0.1434 0.1341; 0.1081 0.1395 0.3807; 0.1244 0.1413 0.6309; 0.1185 0.1488 0.8751; 0.0739 0.4024 0.1642; 0.1852 0.4035 0.4173; 0.0814 0.3989 0.6673; 0.1871 0.4096 0.9166; 0.1331 0.6459 0.1176; 0.1151 0.6409 0.3693; 0.1369 0.6384 0.6159; 0.1223 0.6425 0.8660; 0.0764 0.9058 0.1965; 0.1889 0.9155 0.4357; 0.0903 0.8970 0.6728; 0.1837 0.9015 0.9217; 0.3880 0.1016 0.1290; 0.3676 0.1485 0.3830; 0.3723 0.1015 0.6333; 0.3628 0.1145 0.8836; 0.3283 0.3439 0.1783; 0.3428 0.3679 0.6377; 0.4329 0.3419 0.9259; 0.3899 0.6115 0.1206; 0.3644 0.6061 0.3709; 0.3755 0.6625 0.6314; 0.3736 0.6030 0.8732; 0.3210 0.8442 0.1718; 0.4239 0.8552 0.4177; 0.4241 0.8501 0.9101; 0.6345 0.1417 0.1209; 0.6127 0.1403 0.3705; 0.6306 0.1485 0.6227; 0.6118 0.1402 0.8732; 0.5685 0.4069 0.1745; 0.6619 0.3957 0.4211; 0.5738 0.4080 0.6982; 0.6873 0.4084 0.9329; 0.6369 0.6422 0.1274; 0.6191 0.6511 0.3761; 0.6439 0.6431 0.6309; 0.6250 0.6408 0.8805; 0.5722 0.9050 0.1707; 0.6820 0.9098 0.4270; 0.5616 0.9114 0.6711; 0.6787 0.9029 0.9194; 0.8799 0.1150 0.1326; 0.8629 0.1045 0.3777; 0.8825 0.1041 0.6255; 0.8580 0.1113 0.8718; 0.8195 0.3457 0.1792; 0.9293 0.3427 0.4249; 0.8222 0.3435 0.6699; 0.9351 0.3413 0.9249; 0.8850 0.6052 0.1223; 0.8654 0.6032 0.3740; 0.8897 0.6055 0.6230; 0.8724 0.5997 0.8731; 0.8260 0.8475 0.1683; 0.9341 0.8371 0.4259; 0.8233 0.8462 0.6711; 0.9278 0.8311 0.9159"}}, "notes_on_the_results": {"doubts": ["Of two searches for the stress-free polar phase, before any neutral vacancy was added, the less distorted cell was kept, which lay 16% of the way to another phase or variant. The other, at 41%, was 4 meV per formula unit lower in r²SCAN+rVV10."]}, "run_times": ["one phase's search with PET-MAD, and its r²SCAN+rVV10 relaxations in our DFT code, 20 runs (94 atoms): 604 to 5,925 s each on 8 vCPUs (AMD EPYC, AMD EPYC 9755, Intel Xeon).", "tighter r²SCAN+rVV10 relaxations of the phases in our DFT code, 12 runs (94 atoms): 40 to 158 s each on 8 vCPUs (AMD EPYC, Intel Xeon).", "r²SCAN+rVV10 single points in our DFT code, with a search for lower electronic states and Bader charges (94 atoms): 1,810 s on 8 vCPUs (Intel Xeon).", "the phases, bands and saddle relaxed again in r²SCAN, in our DFT code, with steps from PET-MAD (94 atoms): 994 s on 8 vCPUs (AMD EPYC).", "tighter r²SCAN relaxations of the phases in our DFT code (94 atoms): 126 s on 8 vCPUs (AMD EPYC).", "r²SCAN single points in our DFT code, with a search for lower electronic states (94 atoms): 668 s on 8 vCPUs (AMD EPYC).", "the phases, bands and saddle relaxed again in PBEsol, in our DFT code, with steps from PET-MAD (94 atoms): 958 s on 8 vCPUs (AMD EPYC).", "tighter PBEsol relaxations of the phases in our DFT code (94 atoms): 91 s on 8 vCPUs (AMD EPYC).", "PBEsol single points in our DFT code, with a search for lower electronic states (94 atoms): 226 s on 8 vCPUs (Intel Xeon).", "the phases, bands and saddle relaxed again in LDA, in our DFT code, with steps from PET-MAD (94 atoms): 753 s on 8 vCPUs (Intel Xeon).", "tighter LDA relaxations of the phases in our DFT code (94 atoms): 164 s on 8 vCPUs (Intel Xeon).", "LDA single points in our DFT code, with a search for lower electronic states (94 atoms): 172 s on 8 vCPUs (Intel Xeon).", "HSE06 single points in our DFT code, with a search for lower electronic states (94 atoms): 2,604 s on 16 vCPUs (AMD EPYC).", "r²SCAN+rVV10 single points in our DFT code, with a search for lower electronic states, 2 runs (94 atoms): 172 to 435 s each on 8 vCPUs (AMD EPYC, Intel Xeon)."]}